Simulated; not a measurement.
{"formula": "Ga4As3P", "space_group": "P-43m", "property": "core-level shift in X-ray photoemission", "of": {"line": "As 3d", "reference": "arsenic, in space group 166"}, "method": {"name": "r²SCAN without spin–orbit coupling, with a core electron taken out of one atom in a supercell of 32 atoms, and the valence electrons relaxed (ΔSCF). Our own script subtracts the reference crystal's result", "program": "VASP 6.6.1, with our DFT code and pydefect 0.10.1 for a charged supercell's images", "known_error": "In our tests on 31 lines of mostly covalent crystals with a gap and no oxygen or halogen, it missed the measured shifts by 0.3 eV on average, usually too high, and by about 0.9 in diamond, AlN and ZnS, while in ionic oxides most shifts were about 1 eV too high."}, "notes": ["The hole leaves the supercell charged. The screening part includes a correction of +0.21 eV for its periodic images, with the electrons' permittivity of 10.9 that our DFT code gives in r²SCAN.", "Counted from the valence band's top, as the known error's measurements of such crystals are too, a shift tells as much of that top as of the atom's charge. Counted from the Fermi level, as most spectra are, the line would lie higher by up to that top's real distance from the conduction band. The top is r²SCAN's, whose error differs between kinds of state, so a small shift between two crystals with unlike tops may be the functional's.", "A positive shift is a higher binding energy than the reference's. The initial-state part is from the level's depth in the ground state, and the screening part is positive where the hole is screened less well than in the reference. Satellites, vibrations and surfaces are left out.", "The level's depth is from the crystal's own cell, and the screening part from two runs of the supercell with the same settings, with the hole and without. There the hole's atom is a species of its own, and the others may have softer PAW files.", "The reference was calculated at its measured structure.", "The remaining notes are on the crystal's structure and ground state.", "The gap in r²SCAN is typically 20 to 30% too narrow, by our tests."], "caution": "Some of these results are doubtful; see the notes after them.", "structure": {"cell": {"a": 5.611}, "sites": [["Ga", "4e", 0.2457, 0.2457, 0.2457], ["As", "3c", 0, 0.5, 0.5], ["P", "1a", 0, 0, 0]], "relaxed_in": "r²SCAN", "starting_structure": "an ordered model of a disordered alloy, made by putting other elements into a structure from the Materials Project or the Crystallography Open Database and relaxing it with the learned potential PET-OMat"}, "values": {"binding_energy_from_the_valence_band_top_eV": 40.41, "binding_energy_shift_eV": -1.29, "initial_state_part_eV": -1.6, "screening_part_eV": 0.31, "counted_from": "the valence band's top", "reference_counted_from": "the Fermi level"}, "ground_state": {"method": "r²SCAN", "program": "our DFT code", "energy_above_hull_meV_per_atom": 5, "magnetic_order": "none"}, "notes_on_the_results": {"notes": ["In the supercell of the reference, arsenic, the hole raises the Fermi level by 0.2 eV, so these energies may all be too low by up to that much."]}, "run_times": {"this_property": ["Our DFT code, r²SCAN DFPT permittivity and Born charges with their ground state (8 atoms, 5×5×5 k-mesh, 8×8×8 k-mesh for the density and further k-points of its own for the field's response): 55 s on 4 vCPUs (AMD EPYC).", "pydefect, image-charge correction: 1 s on 4 vCPUs (Intel Xeon).", "Its runs, timed or not, include those on its reference."]}}